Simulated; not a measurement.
{"formula": "KZn(CO3)F", "space_group": "P-6c2", "property": "band gap", "method": {"name": "HSE06, without phonons or spin–orbit coupling, but for the values that name the coupling", "program": "dft"}, "values": {"band_gap_eV": 6.3, "gap_type": "direct", "valence_top_at": "Γ", "conduction_bottom_at": "Γ", "least_direct_gap_eV": 6.3, "band_gap_with_spin_orbit_eV": 6.3}, "structure": {"cell": {"a": 5.003, "c": 8.368}, "sites": [["K", "2a", 0, 0, 0], ["Zn", "2d", "1/3", "2/3", 0.25], ["C", "2f", "2/3", "1/3", 0.25], ["O", "6k", 0.3971, 0.0918, 0.25], ["F", "2c", "1/3", "2/3", 0]], "relaxed_in": "r²SCAN", "starting_structure": "a measured one from the Crystallography Open Database"}, "ground_state": {"method": "r²SCAN", "program": "dft", "energy_above_hull_meV_per_atom": 0, "band_gap_eV": 4.85, "magnetic_order": "none"}, "notes_on_the_results": {"notes": ["Spin–orbit coupling doesn't change the gap in r²SCAN on this structure, and so is taken not to change HSE06's."], "on_the_method": {"known_error": "In our tests on 19 crystals other than halides to which it gave over 6 eV, HSE06 missed the measured gap, mostly an edge of absorption, by 0.65 eV on average, and was usually too narrow."}}, "run_times": {"this_property": ["HSE06 single point with band energies (14 atoms, 48 k-points, bands at 4 k-points): 22 s on 16 vCPUs (AMD EPYC).", "r²SCAN+SOC single point with band energies (14 atoms, 75 k-points, with a search for the band edges over many further k-points): 20 s on 16 vCPUs (AMD EPYC).", "Together these used 11 vCPU-minutes.", "Of these, the runs added for a study of the band edges with spin–orbit coupling (methods run: r²SCAN+SOC) used 5.3 vCPU-minutes.", "A calculation may also rest on runs that weren't added for it."]}}